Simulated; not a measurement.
{"formula": "Rb2CaMgSb2", "space_group": "P-4m2", "property": "effective masses", "method": {"name": "r²SCAN+rVV10 without spin–orbit coupling or phonons, as the bare bands' conductivity masses, averaged over each edge's carriers at 300 K", "program": "The DFT code and BoltzTraP2 26.3.1", "known_error": "In our tests against HSE06 with spin–orbit coupling, r²SCAN's mean masses were 8% off for the electrons of 12 semiconductors and 13% off for the holes of nine, which were mostly too light."}, "notes": ["A carrier's mass is the harmonic mean over directions.", "The distance to the next band is the least at one k-point, among the states within 0.1 eV of the edge.", "Spin–orbit coupling on its heavy atoms can change the masses markedly.", "Spin–orbit coupling splits a degenerate valence top, and can make the holes' density-of-states mass lighter.", "The remaining notes are on the crystal's structure and ground state.", "The gap in r²SCAN+rVV10 is typically 20 to 30% too narrow, by our tests.", "With spin–orbit coupling a gap in r²SCAN+rVV10 is usually too narrow, so it needn't be nearer the real one than the gap without."], "structure": {"cell": {"a": 5.09, "c": 8.496}, "sites": [["Rb", "2g", 0, 0.5, 0.3589], ["Ca", "1a", 0, 0, 0], ["Mg", "1b", 0.5, 0.5, 0], ["Sb", "2g", 0, 0.5, 0.8025]], "relaxed_in": "r²SCAN+rVV10", "starting_structure": "a calculated one from the Open Quantum Materials Database"}, "values": {"electron_mass_mₑ": 0.2, "electron_masses_by_direction_mₑ": {"in the ab plane": 0.18, "along c": 0.25}, "electron_density_of_states_mass_mₑ": 0.2, "effective_density_of_conduction_states_at_300_K_per_cm3": 2.2e+18, "conduction_bottom_at": "Γ", "distance_to_the_next_conduction_band_eV": 0.56, "hole_mass_mₑ": 1.7, "hole_masses_by_direction_mₑ": {"in the ab plane": 1.2, "along c": 10}, "hole_density_of_states_mass_mₑ": 5.2, "effective_density_of_valence_states_at_300_K_per_cm3": 3e+20, "valence_top_at": "Z", "distance_to_the_next_valence_band_eV": 0.0}, "ground_state": {"method": "r²SCAN+rVV10", "program": "dft", "energy_above_hull_meV_per_atom": 6, "magnetic_order": "none"}, "notes_on_the_results": {"notes": ["Two bands meet at the valence top, to within 5 meV."]}, "run_times": {"this_property": ["r²SCAN+rVV10 single point with band energies (6 atoms, 75 k-points, bands at 39 k-points): 9 s on 4 vCPUs (AMD EPYC).", "r²SCAN+rVV10 single point with band energies, 5 runs (6 atoms, 75 k-points): from 8 s (bands at 320 k-points) to 12 s (bands at 252 k-points) on 16 vCPUs, summing to 46 s.", "BoltzTraP2, band interpolation and Boltzmann transport (6 atoms, 4 bands, 684 irreducible k-points): 20 s on 4 vCPUs (Intel Xeon).", "Together these used 14 vCPU-minutes."]}}